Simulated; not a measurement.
{"formula": "La2InGaO6", "space_group": "P2_1/c", "property": "dielectric response", "method": {"name": "r²SCAN perturbation theory, at 0 K", "program": "dft", "known_error": "In our tests against measurements, in r²SCAN, electronic permittivities of main-group and closed-shell compounds were typically 4% too high (65 crystals), and static ones from 20 to 40 were 16% off (20, mostly measured at room temperature)."}, "notes": ["The indices and the reflectance, at normal incidence, hold well below the gap and above the vibrations, and the polarisability is by Clausius and Mossotti's relation. A single permittivity is a mean over directions, and the single index and the reflectance follow from the mean electronic permittivity. The principal indices are listed lowest first, and the birefringence is their spread.", "Tensors have x along a and y in the plane of a and b, and a Born tensor is that of the atom at its site's listed position, with a row for each direction of the field. An element's sites are numbered in the structure's order.", "The listed frequencies are harmonic, at Γ and transverse, with each degenerate set given once. Stability away from Γ wasn't calculated.", "The remaining notes are on the crystal's structure and ground state.", "The gap in r²SCAN is typically 20 to 30% too narrow, by our tests."], "structure": {"cell": {"a": 5.632, "b": 5.736, "c": 9.779, "beta": 124.8}, "sites": [["La", "4e", 0.2616, 0.0436, 0.7503], ["In", "2a", 0, 0, 0], ["Ga", "2d", 0.5, 0, 0.5], ["O", "4e", 0.1682, 0.0275, 0.2604], ["O", "4e", 0.2652, 0.6973, 0.048], ["O", "4e", 0.3551, 0.216, 0.051]], "relaxed_in": "r²SCAN", "starting_structure": "a calculated one from the Alexandria database"}, "values": {"static_permittivity": 24.1, "electronic_permittivity": 4.55, "ionic_permittivity": 19.6, "refractive_index": 2.13, "principal_refractive_indices": [2.118, 2.133, 2.149], "birefringence": 0.03, "reflectance_below_the_gap": 0.131, "electronic_polarisability_Å3_per_formula_unit": 16.8, "static_permittivity_tensor": [[24.1, 0, 0.3], [0, 24.2, 0], [0.3, 0, 24.1]], "electronic_permittivity_tensor": [[4.62, 0, 0.01], [0, 4.55, 0], [0.01, 0, 4.49]], "born_charges_e": [{"site": "La", "mean": 4.2, "tensor": [[4.4, -0.31, 0.01], [-0.12, 4.21, 0.02], [-0.02, -0.01, 3.99]]}, {"site": "In", "mean": 3.31, "tensor": [[3.3, -0.05, 0.03], [-0.12, 3.29, 0.13], [0.14, 0.03, 3.33]]}, {"site": "Ga", "mean": 3.44, "tensor": [[3.43, -0.1, -0.06], [-0.09, 3.43, -0.12], [-0.08, -0.04, 3.46]]}, {"site": "O1", "mean": -2.54, "tensor": [[-2.71, -0.34, -0.07], [-0.3, -2.28, 0.03], [-0.08, 0.01, -2.64]]}, {"site": "O2", "mean": -2.52, "tensor": [[-2.57, 0.08, 0.01], [0.11, -2.61, 0.11], [0.02, 0.16, -2.37]]}, {"site": "O3", "mean": -2.52, "tensor": [[-2.48, -0.08, 0.06], [-0.1, -2.69, 0.16], [0.06, 0.22, -2.38]]}], "infrared_active_frequencies_cm-1": [85, 107, 107, 138, 139, 145, 151, 153, 160, 208, 220, 224, 226, 231, 237, 258, 263, 269, 273, 282, 316, 322, 331, 340, 383, 441, 490, 522, 526, 532, 540, 547, 563], "permittivity_that_each_adds": [0.05, 0.1, 0.36, 0.36, 0.19, 2.89, 2.33, 0.93, 0.59, 0.53, 0.84, 0.0, 1.72, 0.61, 1.37, 0.0, 0.79, 1.26, 0.4, 0.8, 0.58, 0.86, 0.02, 1.51, 0.1, 0.0, 0.06, 0.03, 0.01, 0.09, 0.11, 0.01, 0.07], "other_optical_frequencies_cm-1": [94, 105, 129, 132, 147, 155, 171, 194, 209, 251, 297, 306, 333, 334, 388, 390, 392, 408, 418, 428, 490, 586, 635, 651], "highest_polar_longitudinal_frequency_cm-1": 621}, "ground_state": {"method": "r²SCAN", "program": "dft", "energy_above_hull_meV_per_atom": 24, "magnetic_order": "none"}, "notes_on_the_results": {"notes": ["Of the 19.6 that the ions add to the mean permittivity, 2.89 comes from the vibration at 145 cm⁻¹ (kinetic energy 44% La, 27% O, 19% In and 11% Ga), 2.33 from that at 151 cm⁻¹ (45% La, 24% In, 19% O and 11% Ga) and 1.72 from that at 226 cm⁻¹ (44% O, 40% In and 14% Ga). The lowest vibration that adds 0.1 or more is at 107 cm⁻¹ (64% La and 30% In), and adds 0.10. The polar vibrations' mean frequency, weighted by what each adds and taken over inverse squares, is 189 cm⁻¹.", "The lowest optical vibration's kinetic energy is 83% La, and the highest one's 100% O.", "The structure's symmetry forbids piezoelectricity."]}, "run_times": {"this_property": ["r²SCAN DFPT Γ-point phonons, permittivity and Born charges with their ground state (20 atoms, 36 k-points, further k-points of its own for the field's response): 54 s on 16 vCPUs (AMD EPYC)."]}}